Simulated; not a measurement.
{"formula": "NaPr(SeO4)2", "space_group": "P-1", "property": "point defect", "of": {"defect": "Pr vacancy"}, "method": {"name": "HSE06 supercell at one k-point, with the atoms held where r²SCAN left them after a search in PBEsol, and corrected for its size", "program": "VASP 6.6.1, with our DFT code for the band gap and the permittivities, and pydefect 0.10.1 for the correction", "known_error": "This sort of defect wasn't checked systematically, but donors' levels deeper than 0.1 eV were 0.3 eV from measured ones on average, and anion vacancies' 0.5 eV; it binds localised holes less deeply than our study in r²SCAN, by up to 2 eV in the widest gaps."}, "notes": ["Charges from +3 to −3 were calculated, in a supercell of 72 atoms whose images lie 9.7 Å apart. There, at one mean-value k-point, away from Γ, VASP relaxed 84 defect structures with PBEsol, and then, with r²SCAN, the best at each charge that the defect held. A relaxation stops, often at its first step in the second functional, once it is predicted to gain under 4 meV more in the first or 8 meV in the second, and that gain is counted. One that runs out of steps may have up to 50 meV left. The size correction (after Kumagai and Oba) uses a static permittivity of 6.9 to 9.5 by axis.", "Only the nearest neighbours are listed, so longer bonds may be left out.", "The remaining notes are on the crystal's structure and ground state.", "Pr is calculated as trivalent, with its 4f electrons held in the core, so their moment and levels are left out. Its PAW file is pslibrary's, regenerated with an added f projector that was set by agreement with VASP.", "Pr's filled 4f level can really lie above the anions' bands, and narrow the gap greatly.", "The gap in r²SCAN is usually too narrow, unless a real 4f level lies inside it."], "caution": "Some of these results are doubtful; see the notes after them.", "structure": {"cell": {"a": 6.611, "b": 7.158, "c": 7.382, "alpha": 80.85, "beta": 82.91, "gamma": 89.58}, "sites": [["Na", "2i", 0.0723, 0.1915, 0.2171], ["Pr", "2i", 0.3566, 0.694, 0.3009], ["Se", "2i", 0.1339, 0.3146, 0.7162], ["Se", "2i", 0.4274, 0.7856, 0.7883], ["O", "2i", 0.0058, 0.8534, 0.3381], ["O", "2i", 0.0327, 0.5161, 0.2613], ["O", "2i", 0.2575, 0.2443, 0.8932], ["O", "2i", 0.2725, 0.7972, 0.9784], ["O", "2i", 0.2859, 0.7865, 0.6201], ["O", "2i", 0.3213, 0.3871, 0.5481], ["O", "2i", 0.4096, 0.0356, 0.2593], ["O", "2i", 0.4358, 0.4052, 0.1812]], "relaxed_in": "r²SCAN", "starting_structure": "a calculated one from the Materials Project"}, "values": {"host_band_gap_eV": 5.78, "stable_charges": null, "transition_levels": [{"charges": "+3/0", "above_valence_band_eV": null, "below_conduction_band_eV": null}, {"charges": "0/-1", "above_valence_band_eV": null, "below_conduction_band_eV": null}, {"charges": "-1/-3", "above_valence_band_eV": 2.16, "below_conduction_band_eV": 3.62}]}, "ground_state": {"method": "r²SCAN", "program": "our DFT code", "energy_above_hull_meV_per_atom": 0, "magnetic_order_without_4f_moments": "none"}, "notes_on_the_results": {"notes": ["VASP then ran HSE06 on six of the defect's structures and on the perfect cell, with the atoms held. Those are the states that were stable in r²SCAN or might become so, and the hybrid hasn't tested any other charge. The valence-band top is the perfect cell's highest level, moved by r²SCAN's step from its k-point to the true top, and the gap of 5.8 eV is HSE06's by our DFT code. The 4f electrons of Pr are held in the core, so any band edge, level or trapping that they would bring is left out.", "The study in r²SCAN has these doubts. The closed shell at a charge of +1 came out unstable beside a stable open one, from whose structure it wasn't started. So a lower form or spin of it may have been missed, and its energy and levels aren't settled. There is only a bound on the energy at a charge of +2, so the levels on either side aren't settled. With the Fermi level at the conduction-band bottom, Na on Pr's site and a distant vacancy of Na together cost 1.3 eV less, so there this vacancy may turn into such a pair. By this method a hole also traps itself in the perfect crystal, by 0.90 eV, so no more than the rest of its depth binds it to the defect. The hybrid ran only on its structures, so a level beside a charge of +1 isn't settled here either.", "A hybrid can put a charge's structures and spins in another order than r²SCAN does, and tends to favour bonds between anions. So any other one that r²SCAN had relaxed was to be repeated too, if by r²SCAN's differences of energy it would come within 0.2 eV of being stable in HSE06, within 0.5 eV at a charge that HSE06 hadn't yet run, or within 0.8 eV where it has more such bonds than r²SCAN's choice. That added two runs, at a charge of −1 and −2, but none of them changes the stable states. One further state at a charge of +2 was left out, since r²SCAN holds its carriers only loosely. It is probably stable all the same.", "As the Fermi level rises through the gap, the defect's charge seems to go from +3 to 0, then −1, then −3. (+3/0) isn't settled: at a charge of +2, its electron might trap itself in so polar a crystal, and no distortion that would trap it was calculated. Whatever that state's energy, the charges +3 and +1 cross 0.87 eV above the valence-band top and 4.91 eV below the conduction-band bottom. The charge of 0 may not be stable at all, since the state at a charge of +2 may lie lower. (−1/−3) lies 2.16 eV above the valence-band top and 3.62 eV below the conduction-band bottom. It takes more than one electron at once, but there the charge −2 lies 0.05 eV higher, so near that a negative U isn't shown.", "At a charge of −3, its 9 nearest O (at first 2.40 to 2.77 Å away) move by 0.1 to 0.4 Å outwards. At a charge of −1, one O atom nearby moves 1.1 Å, and then has 1 O at 1.43 Å, while 3 other O atoms move 0.6 to 0.9 Å. At a charge of 0, with one unpaired electron and 94% of the atoms' spin on three O, one O atom nearby moves 2.4 Å, into the empty site, and then has 1 O at 1.20 Å, while one other O atom moves 1.2 Å towards the site. At a charge of +3, one O atom nearby moves 2.2 Å towards the site, and then has 2 O at 1.42 to 1.45 Å, and 7 atoms have between them formed 4 O–O bonds of 1.42 to 1.46 Å.", "At a charge of +3, HSE06 leaves a force of 1.6 eV/Å, net of any in the perfect cell, on an atom, so that state might gain up to some tenths of an eV by relaxing. With self-interaction taken out, the study in r²SCAN traps a hole 2.89 eV from the valence-band top, at a charge of −2. Methods can differ by half an eV or more on such a carrier, even on one structure.", "At a charge of +1 and −1 at least one starting structure didn't settle, or rearranged the whole cell, and is left out. At a charge of −1 or above, the vacancy's holes can bond the anions around it in many ways. So further starting structures brought those anions together, or moved one towards the empty site. The most promising new structures, if any, were also relaxed in r²SCAN, and count where it finds them clearly lower. A still lower one isn't ruled out. A real Pr ion may take a hole itself, and turn tetravalent, so a state or level that has holes on other atoms may not be real.", "These further numbers aren't settled. By HSE06's own states, at +3, +1, 0, −1, −2 and −3, (+3/0) lies 0.60 eV above the valence-band top.", "HSE06 often makes so wide a gap too narrow, by a few tenths of an eV or, in the widest, by over 2 eV, so levels may lie further from one edge or both than is given, and one just inside the true gap may be missed.", "Separate calculations, on this crystal or similar ones, suggest that, at a charge of −1 or −3, the vacancy may have a lower structure than this search found, in which an atom of another element has left its own site for the empty one. So the values that this is estimated to change most aren't given, and others may be off by some tenths of an eV. The other values and notes are for the structures that were found, which may persist behind a barrier that wasn't calculated."]}, "run_times": {"this_property": ["Our DFT code, r²SCAN single point (24 atoms, 36 k-points): 24 s on 4 vCPUs (AMD EPYC).", "Our DFT code, HSE06 single point (24 atoms, 16 k-points): 1.8 min on 16 vCPUs (AMD EPYC).", "Our DFT code, r²SCAN single point with band energies (24 atoms, 60 k-points, bands at 4 k-points): 10 s on 16 vCPUs (AMD EPYC).", "Our DFT code, r²SCAN DFPT Γ-point phonons, permittivity and Born charges with their ground state (24 atoms, 36 k-points, 4×4×4 k-mesh for the field's response in a reduced basis): 30 min on 16 vCPUs (AMD EPYC).", "pydefect, finite-size charge corrections, 106 runs: 2 to 6 s each on 4 vCPUs, summing to 4.6 min.", "Its runs, timed or not, include those on the perfect crystal, and the semilocal search for the defect's structures."]}}